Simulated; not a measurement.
{"formula": "Ga2Te2Se", "space_group": "Cc", "property": "effective masses", "method": {"name": "r²SCAN+rVV10 without spin–orbit coupling or phonons, as the bare bands' conductivity masses, averaged over each edge's carriers at 300 K", "program": "The DFT code and BoltzTraP2 26.3.1", "known_error": "In our tests against HSE06 with spin–orbit coupling, r²SCAN's mean masses were 8% off for the electrons of 12 semiconductors and 13% off for the holes of nine, which were mostly too light."}, "notes": ["A carrier's mass is the harmonic mean over directions.", "The distance to the next band is the least at one k-point, among the states within 0.1 eV of the edge.", "Spin–orbit coupling on its heavy atoms can change the masses markedly.", "Coordinates of k are in the reciprocal axes of the conventional cell.", "The remaining notes are on the crystal's structure and ground state.", "Without spin–orbit coupling, a narrow gap in r²SCAN+rVV10 of a compound of Sb, Te, Hg or Tl can be too wide as well as too narrow."], "values": {"electron_mass_mₑ": 0.25, "electron_masses_by_direction_mₑ": {"at 17° from the normal to the ab plane": 0.21, "at 17° from a": 0.24, "along b": 0.34}, "electron_density_of_states_mass_mₑ": 0.26, "effective_density_of_conduction_states_at_300_K_per_cm3": 3.3e+18, "conduction_bottom_at": "Γ", "distance_to_the_next_conduction_band_eV": 0.01, "hole_mass_mₑ": 0.78, "hole_masses_by_direction_mₑ": {"at 3° from c": 0.37, "at 3° from the normal to the bc plane": 1.3, "along b": 2.6}, "hole_density_of_states_mass_mₑ": 1.6, "effective_density_of_valence_states_at_300_K_per_cm3": 5e+19, "valence_top_at": "near k = (0, 0.22, 0)", "distance_to_the_next_valence_band_eV": 0.56}, "structure": {"cell": {"a": 12.217, "b": 7.265, "c": 7.649, "beta": 120.12}, "sites": [["Ga", "4a", 0, 0.0576, 0], ["Ga", "4a", 0.1741, 0.4068, 0.5036], ["Te", "4a", 0.0266, 0.4117, 0.1082], ["Te", "4a", 0.2167, 0.0955, 0.6778], ["Se", "4a", 0.3695, 0.4128, 0.1265]], "relaxed_in": "r²SCAN+rVV10", "starting_structure": "a calculated one from the Open Quantum Materials Database"}, "ground_state": {"method": "r²SCAN+rVV10", "program": "dft", "energy_above_hull_meV_per_atom": 30, "magnetic_order": "none"}, "notes_on_the_results": {"notes": ["The remaining notes are on the crystal's structure and ground state.", "Another structure of this formula, one from OQMD in space group Cc too but with its atoms arranged differently, lies 15 meV per atom below the crystal."]}, "run_times": {"this_property": ["r²SCAN+rVV10 single point with band energies, 6 runs (10 atoms, 36 k-points): from 10 s (bands at 57 k-points) to 30 s (bands at 320 k-points) on 16 vCPUs (AMD EPYC), summing to 2.2 min.", "r²SCAN+rVV10 single point with band energies (10 atoms, 36 k-points, bands at 1 k-point): 11 s on 4 vCPUs (AMD EPYC).", "BoltzTraP2, band interpolation and Boltzmann transport (10 atoms, 3 bands, 682 irreducible k-points): 35 s on 4 vCPUs (AMD EPYC).", "Together these used 38 vCPU-minutes."]}}